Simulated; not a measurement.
{"material": "PdCu₃ on 6H-SiC(000-1)", "family": "contacts to silicon carbide", "design": {"semiconductor": "6H-SiC", "face": "(000-1)", "contact": "PdCu3"}, "name": "PdCu₃ on 6H-SiC(000-1)", "semiconductor": "6H-SiC", "semiconductor_face": "(000-1)", "contact": "PdCu3", "contact_structure": "relaxed from COD 5910109", "contact_space_group": "Pm-3m", "spin": "none, so any magnetic order is left out", "terminating_element": null, "segregated_element": null, "method": "Periodic cells of alternating semiconductor and contact, each with two interfaces and its own orientation of the contact, which takes the strain. The learned potential PET-MAD chose each cell's endings and arrangement. Our DFT code then relaxed all but the semiconductor's middle in r²SCAN (PAW, 480 eV). A barrier joins r²SCAN's Fermi level to the bulk's HSE06 band edges through the electrostatic potential in that middle, with spin–orbit coupling in the valence edge. It is the named face's, and the interface energy is the mean of that face's and the opposite one's. The interface energy is against the bulk semiconductor and the strained contact, whose strain energy is the learned potential's, at the chemical potentials given, which are in the middle of any range that is left free, and against the pure element for any added atoms. That with no reservoir has each cell at the potentials that favour it least, of those that the two crystals allow. A relaxation has settled once its forces are under 0.12 eV/Å and the next step promises under 0.03 eV, or once they are under 0.35 eV/Å and two steps have gained under 0.03 eV.", "check_against_measurements": {"summary": "This method failed its comparison with measurements on such contacts. Against 8 published barriers of cleanly laid or reacted contacts on bare 6H-SiC, it was 0.39 eV off (root mean square), and 0.18 eV too high on average. Seven more, on oxygen-covered 3C-SiC, were 0.71 eV too low. Over all 15, the difference between two contacts was 0.51 eV off, which is worse than the 0.41 eV of predicting none, and had the right sign in only 12 of 23 pairs that differ by 0.2 eV or more. Most compounds, and interface energies, are unchecked. The calculated gaps are 0.11 to 0.14 eV under the measured ones in Hara's thesis (Kyoto University). So these values are this method's, and aren't known to be a real contact's.", "properties": {}}, "notes": ["on this polar face the barrier is rough, as the potential's slope in the semiconductor's middle is followed in a straight line to the face", "every interface is clean and at 0 K; the search lets the outer 3 to 4 Å of each crystal mix, which for a reactive metal can take up most or all of the contact, as that may be only 11 Å thick", "the search is short and can miss the lowest arrangement, and the barriers have no image lowering or band bending", "the k-mesh is shifted to leave out the zone's centre, so states at a band's very edge aren't sampled; a negative barrier means that the Fermi level lies in the band, and its size is rough", "VASP supplied the band edges' small steps from the k-mesh to the true extrema, and the spin–orbit shift", "the search could add or remove outer atoms, so the element that meets the contact needn't be the one that usually ends this face"], "electron_barrier_eV": 0.86, "hole_barrier_eV": 2.05, "hse06_band_gap_eV": 2.91, "interface_energy_J_per_m2": 1.22, "interface_energy_with_no_reservoir_J_per_m2": 1.75, "values_are": "means over the cells", "cells_without_a_result": 0, "barrier_standard_error_eV": 0.19, "barrier_standard_error_is": "from the 0.27 eV by which such a contact's cells usually scatter", "chemical_potentials_against_the_elements_eV": {"Si": -0.36, "C": -0.36, "Pd": -0.2, "Cu": -0.07}, "cells": [{"contact_face": "(100)", "contact_strains_percent": [2.6, -1.3], "area_angstrom2": 41.0, "formula": "C40Cu37Pd16Si45", "electron_barrier_eV": 0.83, "hole_barrier_eV": 2.08, "interface_energy_J_per_m2": 1.28, "rough_electron_barrier_at_the_opposite_face_eV": 1.35, "k_mesh": [6, 4, 1], "largest_force_eV_per_angstrom": 0.087, "relaxation_settled": true, "thickest_mixed_layer_angstrom": 0.0, "contact_atoms": 53, "contact_atoms_over_3.6_angstrom_from_the_semiconductors": 38, "structure_from_the_learned_potential": {"lattice_angstrom": [[4.615, 2.664, 0.0], [-6.153, 5.329, 0.0], [0.41, -2.736, 38.417]], "species": ["Cu", "Cu", "Cu", "Cu", "Cu", "Cu", "Pd", "Cu", "Cu", "Pd", "Pd", "Pd", "Si", "Si", "Si", "Si", "Si", "C", "C", "C", "C", "C", "Si", "Si", "Si", "Si", "Si", "C", "C", "C", "C", "C", "Si", "Si", "Si", "Si", "Si", "C", "C", "C", "C", "C", "Si", "Si", "Si", "Si", "Si", "C", "C", "C", "C", "C", "Si", "Si", "Si", "Si", "Si", "C", "C", "C", "C", "C", "Si", "Si", "Si", "Si", "Si", "C", "C", "C", "C", "C", "Si", "Si", "Si", "Si", "Si", "C", "C", "C", "C", "C", "Si", "Si", "Si", "Si", "Si", "C", "C", "C", "C", "C", "Si", "Si", "Si", "Si", "Si", "Pd", "Pd", "Pd", "Cu", "Cu", "Cu", "Cu", "Cu", "Cu", "Cu", "Cu", "Pd", "Cu", "Pd", "Cu", "Pd", "Cu", "Cu", "Cu", "Cu", "Cu", "Cu", "Cu", "Pd", "Cu", "Pd", "Cu", "Pd", "Cu", "Cu", "Cu", "Cu", "Cu", "Cu", "Cu", "Pd", "Cu", "Pd", "Cu", "Pd", "Cu"], "cartesian_positions_angstrom": [[-0.495, 2.378, -14.349], [-1.794, 4.582, -14.348], [-3.081, 6.812, -14.346], [1.811, 3.708, -14.348], [0.45, 5.864, -14.346], [-5.465, 5.449, -14.345], [-3.745, 4.941, -12.536], [0.028, 4.185, -12.529], [3.636, 3.257, -12.53], [1.281, 1.998, -12.482], [-2.24, 2.775, -12.483], [-1.459, 6.261, -12.345], [3.052, 1.765, -10.457], [-1.562, 4.428, -10.457], [1.553, 4.452, -10.426], [0.016, 1.787, -10.424], [-4.615, 4.442, -10.378], [3.084, 3.548, -9.79], [-0.003, 3.566, -9.79], [-1.555, 6.211, -9.77], [1.531, 0.885, -9.741], [-3.084, 3.551, -9.74], [3.082, 3.55, -7.881], [-0.001, 3.561, -7.881], [-1.545, 6.215, -7.87], [1.538, 0.89, -7.855], [-3.076, 3.554, -7.855], [1.538, 2.672, -7.256], [-1.533, 2.662, -7.257], [-0.004, 5.331, -7.251], [-1.54, 7.991, -7.251], [-3.076, 5.33, -7.241], [-3.075, 5.33, -5.346], [-1.535, 2.663, -5.355], [-0.0, 5.329, -5.352], [-0.0, 0.0, -5.352], [1.539, 2.669, -5.355], [1.538, 0.89, -4.722], [-3.075, 3.551, -4.722], [-1.537, 6.218, -4.718], [3.077, 3.553, -4.722], [0.0, 3.553, -4.722], [1.538, 0.888, -2.831], [-3.077, 3.553, -2.831], [-1.538, 6.217, -2.831], [3.077, 3.553, -2.831], [0.0, 3.553, -2.831], [0.0, 1.776, -2.204], [-4.615, 4.441, -2.204], [-3.077, 7.105, -2.204], [1.538, 4.441, -2.204], [-1.538, 4.441, -2.204], [0.0, 1.776, -0.317], [-4.615, 4.441, -0.317], [-3.077, 7.105, -0.317], [1.538, 4.441, -0.317], [-1.538, 4.441, -0.317], [-3.077, 5.329, 0.307], [-1.538, 2.664, 0.307], [0.0, 5.329, 0.307], [0.0, 0.0, 0.307], [1.538, 2.664, 0.307], [-3.077, 5.329, 2.2], [-1.538, 2.664, 2.2], [0.0, 5.329, 2.2], [0.0, 0.0, 2.2], [1.538, 2.664, 2.2], [0.0, 1.776, 2.831], [-4.615, 4.441, 2.831], [-3.077, 7.105, 2.831], [1.538, 4.441, 2.831], [-1.538, 4.441, 2.831], [0.003, 1.772, 4.718], [-4.61, 4.442, 4.72], [-3.08, 7.1, 4.706], [1.537, 4.443, 4.717], [-1.542, 4.437, 4.707], [1.545, 0.89, 5.374], [-3.071, 3.554, 5.371], [-1.539, 6.214, 5.321], [3.074, 3.543, 5.337], [-0.007, 3.552, 5.344], [-1.54, 6.212, 7.186], [3.069, 3.528, 7.212], [-0.021, 3.556, 7.222], [-3.066, 3.554, 7.27], [1.547, 0.889, 7.275], [-6.149, 5.312, 7.828], [-0.005, 5.34, 7.841], [-1.53, 2.621, 7.865], [1.505, 2.686, 7.873], [-3.049, 5.338, 7.907], [-1.517, 7.755, 9.696], [-0.229, 5.517, 9.704], [-1.462, 2.208, 9.707], [1.319, 3.017, 9.731], [-2.694, 5.524, 9.801], [-1.167, 3.939, 11.189], [-4.315, 4.641, 11.196], [2.858, 2.195, 11.224], [0.255, 1.517, 11.217], [1.399, 4.853, 11.284], [0.887, 3.145, 13.073], [-1.442, 1.838, 13.07], [-0.344, 5.45, 13.148], [-1.596, 7.648, 13.161], [-2.726, 4.065, 13.212], [-4.015, 6.245, 13.26], [2.701, 2.749, 14.935], [0.374, 1.409, 14.993], [-4.491, 4.493, 15.03], [-2.167, 5.846, 14.978], [-0.881, 3.619, 14.927], [1.417, 4.94, 14.973], [-1.406, 1.85, 16.784], [-1.68, 7.62, 16.798], [-3.962, 6.301, 16.788], [-2.666, 4.059, 16.789], [-0.386, 5.373, 16.798], [0.906, 3.176, 16.782], [2.697, 2.734, 18.616], [0.393, 1.399, 18.612], [-4.478, 4.508, 18.597], [-2.172, 5.839, 18.613], [-0.886, 3.613, 18.618], [1.417, 4.952, 18.608], [-1.409, 1.84, 20.43], [-1.653, 7.618, 20.429], [-3.964, 6.282, 20.43], [-2.69, 4.059, 20.424], [-0.374, 5.4, 20.427], [0.909, 3.176, 20.434], [2.705, 2.74, 22.264], [0.402, 1.397, 22.236], [-4.466, 4.502, 22.263], [-2.167, 5.846, 22.235], [-0.898, 3.614, 22.236], [1.406, 4.943, 22.267]]}, "structure_relaxed_in_r2scan": {"lattice_angstrom": [[4.615, 2.664, 0.0], [-6.153, 5.329, 0.0], [0.412, -2.732, 38.388]], "species": ["Cu", "Cu", "Cu", "Cu", "Cu", "Cu", "Pd", "Cu", "Cu", "Pd", "Pd", "Pd", "Si", "Si", "Si", "Si", "Si", "C", "C", "C", "C", "C", "Si", "Si", "Si", "Si", "Si", "C", "C", "C", "C", "C", "Si", "Si", "Si", "Si", "Si", "C", "C", "C", "C", "C", "Si", "Si", "Si", "Si", "Si", "C", "C", "C", "C", "C", "Si", "Si", "Si", "Si", "Si", "C", "C", "C", "C", "C", "Si", "Si", "Si", "Si", "Si", "C", "C", "C", "C", "C", "Si", "Si", "Si", "Si", "Si", "C", "C", "C", "C", "C", "Si", "Si", "Si", "Si", "Si", "C", "C", "C", "C", "C", "Si", "Si", "Si", "Si", "Si", "Pd", "Pd", "Pd", "Cu", "Cu", "Cu", "Cu", "Cu", "Cu", "Cu", "Cu", "Pd", "Cu", "Pd", "Cu", "Pd", "Cu", "Cu", "Cu", "Cu", "Cu", "Cu", "Cu", "Pd", "Cu", "Pd", "Cu", "Pd", "Cu", "Cu", "Cu", "Cu", "Cu", "Cu", "Cu", "Pd", "Cu", "Pd", "Cu", "Pd", "Cu"], "cartesian_positions_angstrom": [[-0.499, 2.372, -14.351], [-1.792, 4.589, -14.344], [-3.073, 6.802, -14.338], [1.81, 3.701, -14.35], [0.44, 5.862, -14.352], [-5.468, 5.434, -14.352], [-3.757, 4.931, -12.548], [0.024, 4.178, -12.57], [3.623, 3.242, -12.57], [1.269, 1.989, -12.476], [-2.24, 2.772, -12.479], [-1.475, 6.244, -12.299], [3.038, 1.774, -10.466], [-1.562, 4.41, -10.462], [1.543, 4.454, -10.433], [0.01, 1.778, -10.429], [-4.589, 4.457, -10.382], [3.074, 3.549, -9.777], [-0.005, 3.556, -9.777], [-1.547, 6.213, -9.8], [1.53, 0.885, -9.724], [-3.085, 3.55, -9.72], [3.081, 3.551, -7.883], [-0.001, 3.559, -7.883], [-1.539, 6.218, -7.89], [1.54, 0.893, -7.856], [-3.072, 3.554, -7.854], [1.539, 2.673, -7.244], [-1.532, 2.663, -7.243], [-0.004, 5.333, -7.246], [-1.538, 7.99, -7.246], [-3.07, 5.334, -7.238], [-3.072, 5.332, -5.349], [-1.534, 2.663, -5.353], [-0.002, 5.331, -5.353], [-0.0, -0.002, -5.354], [1.539, 2.669, -5.354], [1.538, 0.89, -4.718], [-3.075, 3.553, -4.718], [-1.537, 6.219, -4.712], [3.078, 3.552, -4.716], [0.0, 3.555, -4.715], [1.538, 0.888, -2.831], [-3.077, 3.553, -2.831], [-1.538, 6.217, -2.831], [3.077, 3.553, -2.831], [0.0, 3.553, -2.831], [0.0, 1.776, -2.204], [-4.615, 4.441, -2.204], [-3.077, 7.105, -2.204], [1.538, 4.441, -2.204], [-1.538, 4.441, -2.204], [0.0, 1.776, -0.317], [-4.615, 4.441, -0.317], [-3.077, 7.105, -0.317], [1.538, 4.441, -0.317], [-1.538, 4.441, -0.317], [-3.077, 5.329, 0.307], [-1.538, 2.664, 0.307], [0.0, 5.329, 0.307], [0.0, 0.0, 0.307], [1.538, 2.664, 0.307], [-3.077, 5.329, 2.2], [-1.538, 2.664, 2.2], [0.0, 5.329, 2.2], [0.0, 0.0, 2.2], [1.538, 2.664, 2.2], [0.0, 1.776, 2.831], [-4.615, 4.441, 2.831], [-3.077, 7.105, 2.831], [1.538, 4.441, 2.831], [-1.538, 4.441, 2.831], [0.0, 1.773, 4.725], [-4.61, 4.445, 4.726], [-3.083, 7.1, 4.711], [1.533, 4.443, 4.723], [-1.544, 4.438, 4.713], [1.541, 0.892, 5.372], [-3.072, 3.554, 5.367], [-1.542, 6.215, 5.317], [3.07, 3.542, 5.336], [-0.01, 3.553, 5.346], [-1.54, 6.217, 7.185], [3.065, 3.534, 7.214], [-0.022, 3.558, 7.231], [-3.072, 3.556, 7.274], [1.542, 0.893, 7.283], [-6.156, 5.315, 7.827], [-0.011, 5.344, 7.839], [-1.534, 2.621, 7.869], [1.501, 2.692, 7.883], [-3.05, 5.341, 7.898], [-1.529, 7.728, 9.689], [-0.242, 5.532, 9.7], [-1.487, 2.202, 9.718], [1.339, 3.022, 9.756], [-2.699, 5.517, 9.791], [-1.111, 3.927, 11.177], [-4.324, 4.655, 11.199], [2.878, 2.187, 11.235], [0.253, 1.506, 11.226], [1.395, 4.892, 11.31], [0.901, 3.143, 13.081], [-1.435, 1.844, 13.082], [-0.339, 5.447, 13.165], [-1.596, 7.656, 13.185], [-2.715, 4.064, 13.192], [-4.012, 6.244, 13.26], [2.699, 2.749, 14.937], [0.383, 1.408, 14.996], [-4.476, 4.498, 15.026], [-2.16, 5.844, 14.967], [-0.875, 3.614, 14.92], [1.422, 4.945, 14.967], [-1.402, 1.848, 16.782], [-1.675, 7.616, 16.79], [-3.955, 6.303, 16.788], [-2.654, 4.059, 16.783], [-0.378, 5.376, 16.794], [0.909, 3.18, 16.78], [2.702, 2.734, 18.61], [0.395, 1.4, 18.6], [-4.471, 4.511, 18.587], [-2.164, 5.841, 18.604], [-0.881, 3.616, 18.613], [1.421, 4.951, 18.599], [-1.406, 1.838, 20.418], [-1.646, 7.619, 20.42], [-3.959, 6.283, 20.421], [-2.689, 4.058, 20.412], [-0.371, 5.405, 20.418], [0.914, 3.175, 20.422], [2.705, 2.743, 22.244], [0.404, 1.394, 22.218], [-4.461, 4.5, 22.249], [-2.167, 5.848, 22.215], [-0.9, 3.613, 22.213], [1.409, 4.943, 22.25]]}}, {"contact_face": "(111)", "contact_strains_percent": [2.6, 2.6], "area_angstrom2": 24.6, "formula": "C24Cu19Pd8Si28", "electron_barrier_eV": 0.9, "hole_barrier_eV": 2.01, "interface_energy_J_per_m2": 1.16, "rough_electron_barrier_at_the_opposite_face_eV": 1.47, "k_mesh": [6, 6, 1], "largest_force_eV_per_angstrom": 0.078, "relaxation_settled": true, "thickest_mixed_layer_angstrom": 0.1, "contact_atoms": 27, "contact_atoms_over_3.6_angstrom_from_the_semiconductors": 17, "structure_from_the_learned_potential": {"lattice_angstrom": [[4.615, 2.664, 0.0], [-4.615, 2.664, 0.0], [0.309, -1.539, 36.765]], "species": ["Cu", "Cu", "Cu", "Pd", "Si", "Cu", "Cu", "Pd", "Si", "Si", "Si", "C", "C", "C", "Si", "Si", "Si", "C", "C", "C", "Si", "Si", "Si", "C", "C", "C", "Si", "Si", "Si", "C", "C", "C", "Si", "Si", "Si", "C", "C", "C", "Si", "Si", "Si", "C", "C", "C", "Si", "Si", "Si", "C", "C", "C", "Si", "Si", "Si", "C", "C", "C", "Si", "Si", "Si", "Pd", "Pd", "Cu", "Cu", "Cu", "Cu", "Cu", "Pd", "Cu", "Cu", "Cu", "Pd", "Cu", "Cu", "Cu", "Pd", "Cu", "Cu", "Cu", "Pd"], "cartesian_positions_angstrom": [[0.254, 1.801, -14.742], [2.569, 3.139, -14.73], [-2.071, 3.149, -14.721], [0.259, 4.449, -14.64], [-2.859, 1.81, -12.74], [-0.59, 0.543, -12.617], [-0.661, 3.054, -12.592], [1.749, 1.855, -12.562], [0.024, 1.768, -10.454], [3.051, 1.79, -10.43], [-3.067, 1.784, -10.369], [-0.008, 3.557, -9.8], [-1.526, 0.893, -9.764], [-3.076, 3.551, -9.735], [-0.006, 3.552, -7.886], [-1.531, 0.89, -7.872], [1.539, 0.892, -7.857], [1.536, 2.672, -7.254], [0.0, 5.325, -7.249], [-1.536, 2.665, -7.248], [-1.536, 2.666, -5.352], [-0.0, -0.002, -5.353], [1.538, 2.668, -5.354], [1.538, 0.889, -4.723], [-1.537, 0.889, -4.721], [0.001, 3.552, -4.719], [1.538, 0.888, -2.831], [-1.538, 0.888, -2.831], [0.0, 3.553, -2.831], [0.0, 1.776, -2.204], [1.538, 4.441, -2.204], [-1.538, 4.441, -2.204], [0.0, 1.776, -0.317], [1.538, 4.441, -0.317], [-1.538, 4.441, -0.317], [-1.538, 2.664, 0.307], [0.0, 0.0, 0.307], [1.538, 2.664, 0.307], [-1.538, 2.664, 2.2], [0.0, 0.0, 2.2], [1.538, 2.664, 2.2], [0.0, 1.776, 2.831], [1.538, 4.441, 2.831], [-1.538, 4.441, 2.831], [0.0, 1.774, 4.717], [1.538, 4.44, 4.713], [-1.537, 4.44, 4.713], [1.542, 0.887, 5.35], [-1.543, 0.884, 5.349], [0.002, 3.553, 5.351], [1.541, 0.885, 7.233], [3.069, 3.545, 7.232], [-0.001, 3.553, 7.235], [-0.001, -0.002, 7.849], [-1.54, 2.658, 7.85], [1.534, 2.661, 7.878], [-0.044, 0.368, 9.695], [-1.246, 2.438, 9.697], [1.232, 2.474, 9.754], [-0.11, 4.036, 11.247], [-2.697, 3.18, 11.295], [2.357, 3.109, 11.572], [-0.251, 1.637, 11.908], [1.35, 4.286, 13.618], [1.362, 1.61, 13.724], [-1.09, 2.945, 13.719], [3.661, 2.85, 13.773], [-1.77, 4.258, 15.842], [-1.756, 1.589, 15.789], [-4.031, 2.94, 15.812], [0.544, 2.958, 15.756], [-0.207, 1.607, 17.864], [-0.211, 4.26, 17.88], [2.077, 2.93, 17.876], [-2.515, 2.918, 17.907], [1.311, 4.244, 19.975], [1.319, 1.609, 19.965], [-0.975, 2.932, 19.988], [3.635, 2.939, 19.949]]}, "structure_relaxed_in_r2scan": {"lattice_angstrom": [[4.615, 2.664, 0.0], [-4.615, 2.664, 0.0], [0.29, -1.533, 36.741]], "species": ["Cu", "Cu", "Cu", "Pd", "Si", "Cu", "Cu", "Pd", "Si", "Si", "Si", "C", "C", "C", "Si", "Si", "Si", "C", "C", "C", "Si", "Si", "Si", "C", "C", "C", "Si", "Si", "Si", "C", "C", "C", "Si", "Si", "Si", "C", "C", "C", "Si", "Si", "Si", "C", "C", "C", "Si", "Si", "Si", "C", "C", "C", "Si", "Si", "Si", "C", "C", "C", "Si", "Si", "Si", "Pd", "Pd", "Cu", "Cu", "Cu", "Cu", "Cu", "Pd", "Cu", "Cu", "Cu", "Pd", "Cu", "Cu", "Cu", "Pd", "Cu", "Cu", "Cu", "Pd"], "cartesian_positions_angstrom": [[0.287, 1.798, -14.761], [2.601, 3.133, -14.749], [-2.038, 3.142, -14.735], [0.298, 4.452, -14.624], [-2.853, 1.791, -12.733], [-0.55, 0.54, -12.627], [-0.654, 3.015, -12.623], [1.777, 1.869, -12.595], [0.009, 1.765, -10.451], [3.033, 1.792, -10.43], [-3.076, 1.785, -10.367], [-0.019, 3.559, -9.796], [-1.54, 0.894, -9.752], [-3.087, 3.548, -9.726], [-0.013, 3.554, -7.887], [-1.539, 0.891, -7.871], [1.531, 0.89, -7.858], [1.53, 2.671, -7.246], [-0.008, 5.326, -7.239], [-1.541, 2.667, -7.239], [-1.539, 2.666, -5.351], [-0.004, -0.001, -5.351], [1.533, 2.669, -5.354], [1.536, 0.89, -4.718], [-1.541, 0.889, -4.716], [-0.003, 3.554, -4.713], [1.538, 0.888, -2.831], [-1.538, 0.888, -2.831], [0.0, 3.553, -2.831], [0.0, 1.776, -2.204], [1.538, 4.441, -2.204], [-1.538, 4.441, -2.204], [0.0, 1.776, -0.317], [1.538, 4.441, -0.317], [-1.538, 4.441, -0.317], [-1.538, 2.664, 0.307], [0.0, 0.0, 0.307], [1.538, 2.664, 0.307], [-1.538, 2.664, 2.2], [0.0, 0.0, 2.2], [1.538, 2.664, 2.2], [0.0, 1.776, 2.831], [1.538, 4.441, 2.831], [-1.538, 4.441, 2.831], [-0.0, 1.776, 4.721], [1.537, 4.441, 4.717], [-1.538, 4.44, 4.717], [1.541, 0.888, 5.348], [-1.543, 0.885, 5.345], [0.002, 3.554, 5.348], [1.542, 0.888, 7.238], [3.071, 3.549, 7.232], [0.003, 3.556, 7.238], [-0.0, 0.003, 7.846], [-1.534, 2.662, 7.847], [1.536, 2.662, 7.883], [-0.048, 0.368, 9.701], [-1.253, 2.438, 9.702], [1.212, 2.47, 9.757], [-0.125, 4.029, 11.25], [-2.725, 3.19, 11.276], [2.352, 3.111, 11.582], [-0.261, 1.644, 11.934], [1.349, 4.284, 13.624], [1.359, 1.61, 13.734], [-1.116, 2.943, 13.737], [3.663, 2.849, 13.778], [-1.767, 4.257, 15.841], [-1.752, 1.586, 15.792], [-4.022, 2.942, 15.804], [0.547, 2.959, 15.75], [-0.198, 1.615, 17.85], [-0.205, 4.257, 17.867], [2.081, 2.93, 17.867], [-2.517, 2.919, 17.896], [1.318, 4.241, 19.953], [1.326, 1.613, 19.946], [-0.958, 2.929, 19.97], [3.648, 2.939, 19.923]]}}], "notes_on_the_results": {"notes": ["the search could add or remove atoms at the chemical potentials given, as if from a reservoir, and the interface energy includes what that gained; had the two crystals been their only source, with pure elements left over, the same cells would give 1.75 J/m², or less if those elements reacted in turn"]}, "run_times": ["structure search with the learned potential PET-MAD, 2 runs (79 to 138 atoms): 470 to 892 s each on 16 vCPUs (AMD EPYC, Intel Xeon).", "r²SCAN relaxation in our DFT code, 2 runs (79 to 138 atoms): 142 to 433 s each on 16 vCPUs (Intel Xeon).", "r²SCAN single point in our DFT code (138 atoms): 1,354 s on 16 vCPUs (Intel Xeon).", "r²SCAN single point in our DFT code (79 atoms): 137 s on 16 vCPUs (Intel Xeon)."]}